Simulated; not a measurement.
{"formula": "AgZnIrF6", "space_group": "P-31c", "property": "infrared spectrum", "method": {"name": "r²SCAN, from the harmonic vibrations at Γ and the Born charges", "program": "dft", "known_error": "In our tests of r²SCAN on 200 measured infrared and Raman lines of 41 crystals, half of the frequencies were within 1.6% and nine in ten within 7%, soft ones worst, but no intensity was compared with a measurement."}, "notes": ["By symmetry, the optical modes are 3A1g + 8Eg, seen in Raman spectra alone; 5A2u + 9Eu, seen in infrared spectra alone; and 4A1u + 5A2g, seen in neither.", "Only a few kinds of bond are examined in naming a mode's motion, so it may also stretch others.", "The lines are at their harmonic, transverse frequencies. Stability away from Γ wasn't calculated. Intensities are areas, averaged over directions and for a mole of the formula as it's written. A relative one has the largest as 100, and is null where symmetry forbids the line. Brackets give the direction of the field that is absorbed. Only the main shares of the kinetic energy are given.", "The values leave out spin–orbit coupling.", "The remaining notes are on the crystal's structure and ground state.", "r²SCAN puts Cu's and Ag's filled d levels too high, so such a compound's gap is typically 1 to 2 eV too narrow, and can close.", "With spin–orbit coupling a gap in r²SCAN is usually too narrow, so it needn't be nearer the real one than the gap without."], "values": {"infrared_active_lines": 14, "strongest_line_cm-1": 465, "its_intensity_km_per_mol": 631, "total_intensity_km_per_mol": 1652, "highest_polar_longitudinal_frequency_cm-1": 527, "lines": [{"frequency_cm-1": 41, "symmetry": "Eg", "relative_intensity": null, "raman_active": true, "kinetic_energy": "Ir 53%, F 30%, Zn 16%"}, {"frequency_cm-1": 56, "symmetry": "A2g", "relative_intensity": null, "raman_active": false, "kinetic_energy": "Ir 54%, F 36%"}, {"frequency_cm-1": 75, "symmetry": "Eu (⊥ c)", "relative_intensity": 0, "raman_active": false, "kinetic_energy": "Ag 95%"}, {"frequency_cm-1": 75, "symmetry": "A2u (∥ c)", "relative_intensity": 5, "raman_active": false, "kinetic_energy": "Ag 47%, F 30%, Ir 17%"}, {"frequency_cm-1": 91, "symmetry": "Eu (⊥ c)", "relative_intensity": 7, "raman_active": false, "kinetic_energy": "Ag 75%"}, {"frequency_cm-1": 109, "symmetry": "A1u", "relative_intensity": null, "raman_active": false, "kinetic_energy": "Ag 99%"}, {"frequency_cm-1": 124, "symmetry": "A2g", "relative_intensity": null, "raman_active": false, "kinetic_energy": "Zn 75%"}, {"frequency_cm-1": 133, "symmetry": "A2u (∥ c)", "relative_intensity": 0, "raman_active": false, "kinetic_energy": "Zn 66%, Ag 19%"}, {"frequency_cm-1": 140, "symmetry": "Eu (⊥ c)", "relative_intensity": 0, "raman_active": false, "kinetic_energy": "F 94%"}, {"frequency_cm-1": 143, "symmetry": "Eg", "relative_intensity": null, "raman_active": true, "kinetic_energy": "F 98%"}, {"frequency_cm-1": 175, "symmetry": "Eu (⊥ c)", "relative_intensity": 13, "raman_active": false, "kinetic_energy": "F 63%, Zn 34%"}, {"frequency_cm-1": 176, "symmetry": "Eg", "relative_intensity": null, "raman_active": true, "kinetic_energy": "F 54%, Zn 43%"}, {"frequency_cm-1": 182, "symmetry": "A2u (∥ c)", "relative_intensity": 0, "raman_active": false, "kinetic_energy": "F 70%, Ir 18%"}, {"frequency_cm-1": 182, "symmetry": "A2g", "relative_intensity": null, "raman_active": false, "kinetic_energy": "F 80%, Ir 20%"}, {"frequency_cm-1": 197, "symmetry": "A1u", "relative_intensity": null, "raman_active": false, "kinetic_energy": "F 100%"}, {"frequency_cm-1": 201, "symmetry": "A1g", "relative_intensity": null, "raman_active": true, "kinetic_energy": "F 100%"}, {"frequency_cm-1": 214, "symmetry": "Eu (⊥ c)", "relative_intensity": 5, "raman_active": false, "kinetic_energy": "F 46%, Zn 31%, Ir 23%"}, {"frequency_cm-1": 216, "symmetry": "Eg", "relative_intensity": null, "raman_active": true, "kinetic_energy": "F 57%, Zn 22%, Ir 21%"}, {"frequency_cm-1": 266, "symmetry": "Eg", "relative_intensity": null, "raman_active": true, "kinetic_energy": "F 99%", "motion": "stretches Zn–F"}, {"frequency_cm-1": 275, "symmetry": "Eu (⊥ c)", "relative_intensity": 0, "raman_active": false, "kinetic_energy": "F 98%", "motion": "stretches Zn–F"}, {"frequency_cm-1": 308, "symmetry": "A2u (∥ c)", "relative_intensity": 8, "raman_active": false, "kinetic_energy": "F 86%", "motion": "stretches Zn–F"}, {"frequency_cm-1": 317, "symmetry": "A2g", "relative_intensity": null, "raman_active": false, "kinetic_energy": "F 86%", "motion": "stretches Zn–F"}, {"frequency_cm-1": 363, "symmetry": "Eg", "relative_intensity": null, "raman_active": true, "kinetic_energy": "F 81%, Zn 16%", "motion": "stretches Zn–F"}, {"frequency_cm-1": 369, "symmetry": "Eu (⊥ c)", "relative_intensity": 76, "raman_active": false, "kinetic_energy": "F 81%", "motion": "stretches Zn–F"}, {"frequency_cm-1": 408, "symmetry": "A1u", "relative_intensity": null, "raman_active": false, "kinetic_energy": "F 99%", "motion": "stretches Zn–F"}, {"frequency_cm-1": 409, "symmetry": "A1g", "relative_intensity": null, "raman_active": true, "kinetic_energy": "F 100%", "motion": "stretches Zn–F"}, {"frequency_cm-1": 458, "symmetry": "Eg", "relative_intensity": null, "raman_active": true, "kinetic_energy": "F 80%, Ir 20%", "motion": "stretches Ir–F"}, {"frequency_cm-1": 465, "symmetry": "Eu (⊥ c)", "relative_intensity": 100, "raman_active": false, "kinetic_energy": "F 82%, Ir 18%", "motion": "stretches Ir–F"}, {"frequency_cm-1": 480, "symmetry": "A2u (∥ c)", "relative_intensity": 46, "raman_active": false, "kinetic_energy": "F 82%, Ir 17%", "motion": "stretches Ir–F"}, {"frequency_cm-1": 492, "symmetry": "Eg", "relative_intensity": null, "raman_active": true, "kinetic_energy": "F 100%", "motion": "stretches Ir–F"}, {"frequency_cm-1": 497, "symmetry": "Eu (⊥ c)", "relative_intensity": 1, "raman_active": false, "kinetic_energy": "F 100%", "motion": "stretches Ir–F"}, {"frequency_cm-1": 522, "symmetry": "A1g", "relative_intensity": null, "raman_active": true, "kinetic_energy": "F 100%", "motion": "stretches Ir–F"}, {"frequency_cm-1": 522, "symmetry": "A1u", "relative_intensity": null, "raman_active": false, "kinetic_energy": "F 100%", "motion": "stretches Ir–F"}, {"frequency_cm-1": 527, "symmetry": "A2g", "relative_intensity": null, "raman_active": false, "kinetic_energy": "F 83%", "motion": "stretches Ir–F"}]}, "structure": {"cell": {"a": 5.398, "c": 10.194}, "sites": [["Ag", "2b", 0, 0, 0], ["Zn", "2c", "1/3", "2/3", 0.25], ["Ir", "2d", "2/3", "1/3", 0.25], ["F", "12i", 0.0036, 0.359, 0.6471]], "relaxed_in": "r²SCAN", "starting_structure": "a calculated one from the Alexandria database"}, "ground_state": {"method": "r²SCAN", "program": "dft", "energy_above_hull_meV_per_atom": 48, "magnetic_order": "none"}, "notes_on_the_results": {"notes": ["The Born charges, as means over directions and each element's atoms, are 1.43 for Ag, 2.25 for Zn, 2.54 for Ir and −1.03 for F. A line's dipole needn't follow from the mean Born charges, since their principal values run from 1.54 to 2.60 for Zn, from 1.88 to 2.87 for Ir and from −1.73 to −0.42 for F."]}, "run_times": {"this_property": ["r²SCAN DFPT Γ-point phonons, permittivity and Born charges with their ground state (18 atoms, 75 k-points, further k-points of its own for the field's response): 85 s on 16 vCPUs (Intel Xeon)."]}}